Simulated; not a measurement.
{"formula": "Ba2Ta6O15(TeO3)2", "space_group": "C2/m", "property": "barrier to an ion's migration", "of": {"ion": "Ba", "charge": 2, "mechanism": "vacancy", "path": "the easiest"}, "method": {"name": "HSE06 in a supercell, on paths from nudged elastic bands in the learned potential PET-MAD", "program": "The DFT code, with UPET 0.3.1 and ASE 3.30 for the paths", "known_error": "In our tests on 21 barriers of charged defects in insulators, nearly all of them vacancies, HSE06 missed the measured one by 0.16 eV on average and was too low in 17, where r²SCAN missed by 0.13 eV."}, "notes": ["The barrier is the least energy, above the lowest form of one isolated vacancy, at which the hops that were found join into an endless path. The energy to make the vacancy, its binding to other defects, and zero-point motion are left out.", "The supercell has 93 atoms and repeats every 9.6 Å, with the crystal's lattice held. The vacancy is made by removing Ba²⁺, against a uniform background charge, so no polaron goes with it. The lattice is r²SCAN's, and HSE06's own could give another barrier. The potential has no notion of charge, so its own energies may be those of another charge.", "The potential's own figures and the size corrections come from structures that the learned potential PET-MAD relaxed and DFT didn't. The potential was trained on r²SCAN, and has no notion of charge.", "Each energy has its own size correction, for the strain between the defect and its periodic copies, which the potential finds in a cell of 279 atoms. By a sum over point charges, the charge's interaction with its copies makes the barrier too high by about 1.1 eV divided by the static permittivity, which wasn't calculated.", "HSE06 samples the supercell's whole zone with one special k-point.", "The search follows a limited number of forms and hops, and can miss a lower path.", "Fixed settings of the search for hops, unless a run says otherwise: BFGS relaxes the defect's forms to 0.015 eV/Å or for 150 steps, whichever comes first. Each hop is first relaxed halfway along, in up to 5 of the roomiest ways past the atoms in between. Only hops that may bear on a barrier, and a few more, get a band, by one of those ways. Another way gets one only if its middle lies below that band's top, so a lower way can be missed. A band starts with 5 to 9 images between its ends, and has springs of 1 eV/Å² and the improved tangent. FIRE moves it to 0.3 eV/Å or for 25 steps, and then, with its top image climbing and looser limits for the others, to 0.04 eV/Å or for 80 steps. A band that passes a resting place is split there. A top image that hasn't settled is then moved on its own, by BFGS. A hop is given up if its ends relax to other places, if over 0.12 eV/Å is left on its top image, or if an atom jumps over 2.2 Å between images. In a larger cell BFGS relaxes each form and saddle to 0.01 eV/Å or for 110 steps, with a saddle kept from moving along its unstable mode, or along its band if none is found. It counts as lost there if its fastest atom's distance to one of its 4 nearest neighbours changes by over 0.3 Å. Any band still running 120 minutes into the search is stopped, and so is any relaxation at 180 minutes.", "Fixed settings of the denser bands in PET-MAD: up to 12 hops that still have no saddle, and may decide the easiest path or the barrier that was asked for, get such bands from two starts, and keep the lower. Those have 7 to 35 images between their ends, whatever number the run has set, and springs of 5 eV/Å². FIRE moves them whole for up to 250 steps, and only then do their top images climb, by BFGS. They are given up 220 minutes into the search, and in this potential the search's other two limits on time are 180 minutes longer than usual.", "Fixed settings of DFT's correction of a hop: it takes up to 10 quasi-Newton steps, which start from the potential's force constants and move no atom over 0.2 Å. They end once the next is predicted to change the energy by under 0.02 eV, or 0.06 after the last that is allowed, and that change is added. A saddle whose first forces reach 0.15 eV/Å (rms) is also tested by a step off it, if any step is left. HSE06 takes its own such steps after the semilocal functional's, from that one's geometry and force constants wherever it has settled the cell.", "The values leave out spin–orbit coupling.", "The remaining notes are on the crystal's structure and ground state.", "In a wide-gap oxide of Ti, V, Nb, Ta, Mo or W, the gap in r²SCAN is typically 0 to 15% below the measured edge of absorption, by our tests."], "structure": {"cell": {"a": 16.751, "b": 5.694, "c": 9.613, "beta": 96.77}, "sites": [["Ba", "4i", 0.1372, 0, 0.5283], ["Ta", "4i", 0.0996, 0, 0.9192], ["Ta", "4i", 0.3236, 0, 0.8264], ["Ta", "4i", 0.4793, 0, 0.3355], ["Te", "4i", 0.2748, 0, 0.2481], ["O", "2a", 0, 0, 0], ["O", "4h", 0, 0.2791, 0.5], ["O", "4i", 0.2093, 0, 0.8479], ["O", "4i", 0.358, 0, 0.3975], ["O", "4i", 0.4181, 0, 0.721], ["O", "8j", 0.066, 0.2412, 0.7792], ["O", "8j", 0.1454, 0.2487, 0.0536], ["O", "8j", 0.218, 0.2404, 0.3307]], "relaxed_in": "r²SCAN", "starting_structure": "a measured one from the Crystallography Open Database"}, "values": {"barrier_eV": 2.69, "path_crosses_the_crystal": "along b", "hops_calculated_in_DFT": [{"between": "two Ba sites", "length_Å": 4.81, "saddle_above_the_lowest_form_eV": 2.69}], "neighbours_of_the_moving_ion": {"at_the_limiting_saddle": "4 O at 2.44 to 2.60 Å, 2 more O at 3.15 Å and 2 Te at 3.35 Å", "nearest_other_atom_there": "O at 3.39 Å", "nearest_O_there_had_they_not_moved": "1.65 to 2.60 Å", "nearest_O_when_it_is_on_its_lattice_site": "11 at 2.78 to 3.17 Å"}, "size_correction_in_the_barrier_eV": -0.13, "by_the_learned_potential_alone": {"barrier_eV": 2.53, "energies_along_the_limiting_hop_without_size_correction_eV": [0.0, 0.14, 0.68, 1.48, 2.24, 2.65, 2.28, 1.6, 0.78, 0.17, 0.01], "limiting_hop_bows_by_Å": 0.2}}, "ground_state": {"method": "r²SCAN", "program": "dft", "energy_above_hull_meV_per_atom": 0, "magnetic_order": "none"}, "notes_on_the_results": {"notes": ["For comparison, r²SCAN by the DFT code puts the limiting saddle 2.79 eV above the same form of the vacancy, with the same correction for the cell's size, where HSE06 has 2.69.", "On the vacancy as r²SCAN had relaxed it, HSE06 found forces of 0.19 eV/Å (rms), and took 1 step, which moved atoms by up to 0.03 Å. On the saddle as r²SCAN had relaxed it, HSE06 found forces of 0.19 eV/Å (rms), and took 1 step, which moved atoms by up to 0.05 Å.", "Of 3 candidate hops, the potential has a finished band for each. With no correction for the cell's size, it has the limiting hop's top at 2.65 eV. The lowest hops that this calculation left to the potential are one of 4.56 Å in the ac plane, with its top at 4.24 eV; one of 5.69 Å along b, at 5.98 eV by a path that bows 3.0 Å.", "In the supercell the potential has 2.65 eV for the saddle that limits its own easiest path, and on the same structures, with no atom moved, a second potential, PET-OMat, has 2.41 eV."]}, "run_times": {"this_property": ["HSE06 single point, 6 runs: from 22 s (31 atoms, 9 k-points) to 2.6 min (92 atoms, 1 k-point, charged cell) on 16 vCPUs (Intel Xeon), summing to 11 min.", "r²SCAN single point, 5 runs: from 25 s (31 atoms, 9 k-points) to 68 s (92 atoms, 1 k-point, charged cell) on 4 vCPUs (Intel Xeon), summing to 4.7 min.", "The learned potential PET-MAD, relaxations and nudged elastic bands for a vacancy's hops, then single points of the smaller cell in PET-OMat (92 atoms, at least 3 paths, minima and saddles relaxed again with 278 atoms): 21 min on 16 vCPUs (AMD EPYC).", "The learned potential PET-MAD, finite-difference Hessian to precondition DFT's steps, 2 runs (92 atoms): 2.1 to 2.2 min each on 4 vCPUs (AMD EPYC).", "Together these used 9.2 vCPU-hours."]}}